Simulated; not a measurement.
{"formula": "Sm", "space_group": "R-3m", "property": "sound speeds, the Debye temperature, and rough estimates of the thermal conductivity", "method": {"name": "Christoffel's equation for sound, starting from the crystal as relaxed in r²SCAN+D4", "program": "dft", "run_in": "r²SCAN+D4", "by_quantity": ["Debye temperature, longitudinal speed of sound, transverse speed of sound: r²SCAN+D4, from the elastic constants"], "in_general": "The elastic constants, from strained cells in the ground state's own method, give the speeds and the Debye temperature. Cahill's model gives the conductivity of a glass, and Slack's formula a rough one for the crystal, with no scattering calculated and the anharmonicity guessed from Poisson's ratio. In our test on 51 measured crystals, with r²SCAN's elastic constants, Slack's was typically off by a factor of 2.6, either way. The ground state's own program gives the stresses. Our own scripts fit the elastic constants to them, and apply the published formulas.", "caveats": ["Our PAW files hold the 4f electrons of Sm in the core, as those of a trivalent ion, so its 4f moments and levels are left out unless a method treats that shell by name."]}, "structure": {"cell": {"a": 3.668, "c": 26.363}, "sites": [["Sm", "3a", 0, 0, 0], ["Sm", "6c", 0, 0, 0.2225]], "relaxed_in": "r²SCAN+D4", "starting_structure": "a measured one from the Crystallography Open Database"}, "values": {"longitudinal_sound_speed_of_a_polycrystal_in_km/s": 2.94, "shear_sound_speed_of_a_polycrystal_in_km/s": 1.74, "Debye_mean_of_the_sound_speeds_in_km/s": 1.92, "highest_sound_speed_in_any_direction_in_km/s": 3.14, "lowest_sound_speed_in_any_direction_in_km/s": 1.53, "acoustic_impedance_of_a_polycrystal_in_MRayl": 21.5, "Debye_temperature_from_the_elastic_constants_in_K": 176, "least_lattice_thermal_conductivity_at_300_K_by_Cahill's_model_in_W/(m_K)": 0.33, "lattice_thermal_conductivity_at_300_K_by_Slack's_formula_in_W/(m_K)": null}, "notes_on_the_results": {"notes": ["Sound, from the elastic constants by the DFT code's r²SCAN+D4: in a polycrystal 2.94 km/s lengthwise and 1.74 in shear, from a bulk modulus of 33.7 GPa, a shear modulus of 22.2 GPa and a density of 7.32 g/cm³. Its acoustic impedance is 21.5 MRayl.", "The three waves' speeds in km/s are 3.02, 1.85 and 1.53 along a; 3.14, 1.63 and 1.63 along c. Over all directions they range from 1.53 to 3.14.", "Debye temperature: 176 K, from a mean speed of 1.92 km/s, which is over the single crystal's directions and weights the slowest waves most.", "Cahill's model gives 0.33 W/(m K) at 300 K for the conductivity that its lattice would have as a glass, which is roughly the least that it could have.", "In r²SCAN+D4 it is a metal, whose electrons carry and scatter heat, so Slack's estimate is left out.", "A scan of these strained cells with the program dftd4 found no sharp step in D4."]}, "run_times": {"this_calculation": ["r²SCAN+D4 relaxation in a fixed cell for the elastic constants, 10 runs (3 atoms, 20×20×20 k-mesh, spin-polarised): from 2.8 min (2 steps) to 22 min (3 steps) on 16 vCPUs, summing to 1.7 h.", "dftd4, D4 dispersion coefficients under strain (3 atoms): 1 s on 4 vCPUs (Intel Xeon).", "Together these used 28 vCPU-hours."]}}